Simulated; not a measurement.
{"formula": "AgMgRhF6", "space_group": "P-31c", "property": "lattice thermal conductivity", "of": {"temperature_K": 300}, "method": {"name": "the phonons' Boltzmann equation with three-phonon, four-phonon and isotope scattering, and wave-like tunnelling between branches, on forces from r²SCAN", "program": "The DFT code, phono3py 4.13 and FourPhonon 1.3, with our own scripts for the force constants", "known_error": "In our test of r²SCAN near 300 K on 44 crystals that are bonded in three dimensions, it lay typically 13% above single crystals' measured values and 50% above polycrystals', and one in ten was off by a factor of 2."}, "notes": ["The crystal is taken as perfectly ordered, and any mixing of its elements on one kind of site, as in a solid solution, would usually lower the conductivity, and greatly if their masses differ widely.", "The conductivity is a mean over directions, for the perfect lattice as it is at 0 K, whether or not that survives to this temperature.", "The force constants were fitted to the forces in 78 randomly displaced supercells, with Born charges found by perturbation theory with r²SCAN.", "The strongest bonds set the cubic forces' share, which says little of a loosely held atom.", "The carriers' medians are weighted by the heat that each mode carries, and that of the free path needn't be the product of the other two. These medians follow whichever modes still carry the heat, so more scattering can raise them.", "The carriers' speed along a direction is only its part that way, and the figures that name no direction are of the mean.", "Branches are counted from the lowest at each wavevector.", "The phonons' mesh has 405 wavevectors, and a listed mode's share of the heat is that of all its equivalent wavevectors together. The modes nearest Γ also stand for the longer waves that the mesh misses, so their shares, and those of the lowest frequencies, depend on the mesh.", "Tunnelling between branches is in the conductivity, and is left out of the shares of the heat and of the medians.", "Wavevectors q are in the reciprocal axes of the conventional cell.", "The remaining notes are on the crystal's structure and ground state.", "r²SCAN puts Cu's and Ag's filled d levels too high, so such a compound's gap is typically 1 to 2 eV too narrow, and can close."], "caution": "Some of these results are doubtful; see the notes after them.", "values": {"conductivity_W_per_m_K": 2.1, "conductivity_by_axis_W_per_m_K": {"a": 2.6, "b": 2.6, "c": 1.1}, "isotopically_pure_conductivity_W_per_m_K": 2.1, "conductivity_in_100_nm_grains_W_per_m_K": 1.8, "conductivity_by_axis_within_one_100_nm_grain_W_per_m_K": {"a": 2.3, "b": 2.3, "c": 0.95}, "frequency_below_which_heat_is_carried_in_100_nm_grains_cm-1": {"50%": 55, "90%": 218}, "percent_of_heat_by_the_lowest_three_branches_in_100_nm_grains": 50, "lattice_thermal_diffusivity_mm2_per_s": 0.85, "isochoric_heat_capacity_MJ_per_m3_K": 2.5, "heat_carriers": {"median_free_path_nm": 8.8, "median_speed_km_per_s": 1.7, "median_lifetime_ps": 5.2, "percent_of_heat_capacity_that_carries_half_the_heat": 2.3}, "heat_carriers_along_the_best_direction": {"median_speed_km_per_s": 1.4, "median_lifetime_ps": 5.1, "percent_of_heat_capacity_that_carries_half_the_heat": 1.5}, "heat_carriers_along_the_worst_direction": {"median_speed_km_per_s": 1.2, "median_lifetime_ps": 5.4, "percent_of_heat_capacity_that_carries_half_the_heat": 0.77}, "frequency_below_which_heat_is_carried_cm-1": {"50%": 52, "90%": 200}, "percent_of_heat_by_frequency_cm-1": {"0 to 50": 49, "50 to 100": 30, "100 to 150": 8, "150 to 200": 4, "200 to 250": 4, "250 to 300": 1, "over 300": 5}, "percent_of_heat_by_branch": {"1": 15, "2": 19, "3": 21, "4": 9, "5": 9, "6": 3, "7 to 54": 24}, "modes_that_carry_the_most_heat": [{"branch": 3, "at": "q = (1/9, 0, 0)", "equivalent_wavevectors": 6, "frequency_cm-1": 38, "speed_km_per_s": 4.4, "lifetime_ps": 14, "percent_of_heat": 7.1}, {"branch": 3, "at": "q = (1/9, 0, 1/5)", "equivalent_wavevectors": 12, "frequency_cm-1": 43, "speed_km_per_s": 4.1, "lifetime_ps": 6.3, "percent_of_heat": 4.3}, {"branch": 2, "at": "q = (1/9, 0, 1/5)", "equivalent_wavevectors": 12, "frequency_cm-1": 21, "speed_km_per_s": 2.2, "lifetime_ps": 16, "percent_of_heat": 3.4}, {"branch": 1, "at": "q = (1/9, 0, 1/5)", "equivalent_wavevectors": 12, "frequency_cm-1": 18, "speed_km_per_s": 1.7, "lifetime_ps": 24, "percent_of_heat": 2.9}, {"branch": 2, "at": "q = (1/9, 0, 0)", "equivalent_wavevectors": 6, "frequency_cm-1": 19, "speed_km_per_s": 2.4, "lifetime_ps": 16, "percent_of_heat": 2.3}, {"branch": 3, "at": "q = (0, 0, 1/5)", "equivalent_wavevectors": 2, "frequency_cm-1": 21, "speed_km_per_s": 3.2, "lifetime_ps": 28, "percent_of_heat": 2.0}, {"branch": 5, "at": "q = (1/9, 0, 2/5)", "equivalent_wavevectors": 12, "frequency_cm-1": 54, "speed_km_per_s": 3.3, "lifetime_ps": 5.4, "percent_of_heat": 1.9}, {"branch": 2, "at": "q = (1/9, 1/9, 0)", "equivalent_wavevectors": 6, "frequency_cm-1": 31, "speed_km_per_s": 2.3, "lifetime_ps": 19, "percent_of_heat": 1.8}], "heat_capacity_weighted_anharmonic_linewidth_percent_of_frequency": 2.5, "cubic_forces_at_classical_thermal_displacements_percent_of_harmonic": 19, "four_phonon_percent_of_heat_carrying_phonons_scattering": 13, "tunnelling_percent_of_conductivity": 12}, "structure": {"cell": {"a": 5.255, "c": 10.422}, "sites": [["Ag", "2b", 0, 0, 0], ["Mg", "2c", "1/3", "2/3", 0.25], ["Rh", "2d", "2/3", "1/3", 0.25], ["F", "12i", 0.0013, 0.3598, 0.648]], "relaxed_in": "r²SCAN", "starting_structure": "a calculated one from the Alexandria database"}, "ground_state": {"method": "r²SCAN", "program": "dft", "energy_above_hull_meV_per_atom": 30, "magnetic_order": "none"}, "notes_on_the_results": {"notes": ["The conductivity would be 15% higher without four-phonon scattering, and unchanged in the relaxation-time approximation.", "Our own correction for the longest sound waves, which phono3py's mesh samples poorly, gives 9% of the conductivity.", "The grains' walls are taken to scatter every phonon. The conductivity in grains includes 0.26 W/(m K) of tunnelling, which was calculated again with the walls' scattering added to the modes' widths. The values by axis within one grain include tunnelling.", "Tunnelling isn't calculated again for the mean values without four-phonon scattering and with one isotope of each element, but is held at 0.26 W/(m K).", "By the fitted force constants, the lowest optical mode at Γ is 49 cm⁻¹, moving the atoms mostly perpendicular to c, with 48% of its kinetic energy on F and 43% on Rh; and the lowest mode of the waves that double the cell, at A, is 30 cm⁻¹, moving the atoms mostly perpendicular to c, with 35% of its kinetic energy on F, 32% on Rh and 25% on Ag. Under 40 cm⁻¹ the fit can be off by tens of cm⁻¹, and can hide a weak instability. A mode can be low because its atoms are heavy, so these shares needn't show which atom is held most loosely.", "A separate calculation of its harmonic spectrum, by frozen waves, found no imaginary mode at its own wavevectors."]}, "run_times": {"this_property": ["Drawing of randomly displaced supercells: 2 s on 4 vCPUs (AMD EPYC).", "r²SCAN single point, 42 runs: from 14 s (54 atoms, 3 k-points) to 27 s (90 atoms, 2 k-points) on 4 vCPUs (AMD EPYC), summing to 15 min.", "r²SCAN single point, 40 runs: from 5 s (72 atoms, 4 k-points) to 22 s (90 atoms, 2×2×2 k-mesh) on 16 vCPUs (AMD EPYC), summing to 8.7 min.", "r²SCAN DFPT permittivity and Born charges with their ground state (18 atoms, 75 k-points, further k-points of its own for the field's response): 14 s on 16 vCPUs (AMD EPYC).", "phono3py and FourPhonon, phonon Boltzmann transport with three-phonon scattering and randomly sampled four-phonon processes, after a fit of force constants to given forces (18 atoms, 405 three-phonon q-points): 3.2 min on 16 vCPUs (AMD EPYC).", "Together these used 4.3 vCPU-hours."]}}